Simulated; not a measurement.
{"formula": "Ba4Fe2WMoO12", "space_group": "C2", "property": "Bader charges", "method": {"name": "r²SCAN+U (U = 2.5 eV on Fe, 3 eV on W and 2.7 eV on Mo), with Bader's analysis of the density", "program": "our DFT code", "known_error": "In our tests on over 100 crystals, our DFT code's and VASP's mean charges of an element differed by 0.01 e in the median, and by about 0.3 e at most, in perchlorates, where our DFT code's match a calculation with all the electrons."}, "notes": ["Sites are numbered by element in the order of the structure's list, and are given only where an element's atoms differ by 0.05 e or more.", "A Bader charge is not an oxidation state: in a salt it's usually smaller, and in an alloy it also counts how the atoms share the space.", "Our own script averages the atoms' charges, and gives any maximum of the density on a bond between two like atoms of a non-metal or metalloid to those atoms.", "The values leave out spin–orbit coupling.", "The remaining notes are on the crystal's structure and ground state.", "In our tests on oxides, the gap in r²SCAN with a U missed measured ones by 0.5 eV on average, and was about as often too wide as too narrow.", "r²SCAN+U can choose the wrong magnetic order, or give one to a crystal that really has none.", "With a U, an order of the d orbitals can distort a crystal far more than it really does."], "values": {"mean_charges_e": {"Ba": 1.6, "Fe": 1.52, "W": 3.14, "Mo": 2.85, "O": -1.29}, "charges_of_unlike_sites_e": {"O1": -1.26, "O2": -1.31, "O3": -1.29, "O4": -1.24, "O5": -1.29, "O6": -1.33}, "mean_basin_volumes_Å3": {"Ba": 21.3, "Fe": 9.3, "W": 8.4, "Mo": 8.3, "O": 12.5}}, "structure": {"cell": {"a": 10.036, "b": 5.736, "c": 10.038, "beta": 110.34}, "sites": [["Ba", "4c", 0.1253, 0, 0.3761], ["Ba", "4c", 0.1248, 0.4944, 0.874], ["Fe", "4c", 0.2499, 0.4974, 0.2505], ["W", "2a", 0, 0.9923, 0], ["Mo", "2b", 0, 0.5016, 0.5], ["O", "4c", 0.1164, 0.5069, 0.3829], ["O", "4c", 0.1167, 0.988, 0.8831], ["O", "4c", 0.1185, 0.2245, 0.1185], ["O", "4c", 0.1187, 0.2706, 0.6182], ["O", "4c", 0.1201, 0.747, 0.6195], ["O", "4c", 0.1199, 0.7485, 0.1195]], "relaxed_in": "r²SCAN+U (U = 2.5 eV on Fe, 3 eV on W and 2.7 eV on Mo)", "starting_structure": "a calculated one from the Alexandria database"}, "ground_state": {"method": "r²SCAN+U", "program": "our DFT code", "energy_above_hull_meV_per_atom": 0, "magnetic_order": "antiferromagnetic"}, "notes_on_the_results": {"notes": ["The remaining notes are on the crystal's structure and ground state.", "The crystal's relaxation began in space group R-3m with 20 atoms in the primitive cell, and didn't keep that symmetry."]}, "run_times": {"this_property": ["Our DFT code, r²SCAN+U single point with Bader charges (40 atoms, 80 k-points, spin-polarised): 2.5 min on 16 vCPUs (AMD EPYC)."]}}